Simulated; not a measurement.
{"formula": "BaDyFe4O7", "space_group": "P2_1", "property": "Bader charges", "method": {"name": "r²SCAN+U (U = 2.5 eV on Fe), with Bader's analysis of the density", "program": "our DFT code", "known_error": "In our tests on ten compounds of lanthanides with 4f in the core, our DFT code's charge on the lanthanide was 0.03 to 0.08 e higher than VASP's, and no other element's differed by more."}, "notes": ["Sites are numbered by element in the order of the structure's list, and are given only where an element's atoms differ by 0.05 e or more.", "A Bader charge is not an oxidation state: in a salt it's usually smaller, and in an alloy it also counts how the atoms share the space.", "Our own script averages the atoms' charges, and gives any maximum of the density on a bond between two like atoms of a non-metal or metalloid to those atoms.", "The remaining notes are on the crystal's structure and ground state.", "Dy is calculated as trivalent, with its 4f electrons held in the core, so their moment and levels are left out. Its PAW file is pslibrary's, regenerated with an added f projector that was set by agreement with VASP.", "In our tests on oxides, the gap in r²SCAN with a U missed measured ones by 0.5 eV on average, and was about as often too wide as too narrow.", "r²SCAN+U can choose the wrong magnetic order, or give one to a crystal that really has none.", "With a U, an order of the d orbitals can distort a crystal far more than it really does."], "caution": "The crystal's structure or ground state is in some doubt; see the notes after the results.", "values": {"mean_charges_e": {"Ba": 1.58, "Dy": 2.21, "Fe": 1.45, "O": -1.37}, "charges_of_unlike_sites_e": {"Fe1": 1.73, "Fe2": 1.35, "Fe3": 1.37, "Fe4": 1.35, "O1": -1.35, "O2": -1.36, "O3": -1.38, "O4": -1.34, "O5": -1.36, "O6": -1.39, "O7": -1.4}, "mean_basin_volumes_Å3": {"Ba": 24.2, "Dy": 13.6, "Fe": 10.9, "O": 14.2}}, "structure": {"cell": {"a": 6.264, "b": 9.175, "c": 6.289, "beta": 91}, "sites": [["Ba", "2a", 0.2308, 0, 0.2655], ["Dy", "2a", 0.2462, 0.2522, 0.7522], ["Fe", "2a", 0.0087, 0.8739, 0.7678], ["Fe", "2a", 0.2433, 0.6263, 0.4942], ["Fe", "2a", 0.2836, 0.6301, 0.9731], ["Fe", "2a", 0.4971, 0.8701, 0.7299], ["O", "2a", 0.0291, 0.2421, 0.4581], ["O", "2a", 0.0481, 0.7786, 0.0343], ["O", "2a", 0.2192, 0.4959, 0.74], ["O", "2a", 0.2379, 0.495, 0.2322], ["O", "2a", 0.2441, 0.0001, 0.7195], ["O", "2a", 0.438, 0.2194, 0.0567], ["O", "2a", 0.457, 0.7763, 0.4368]], "relaxed_in": "r²SCAN+U (U = 2.5 eV on Fe)", "starting_structure": "a calculated one from the Materials Project"}, "ground_state": {"method": "r²SCAN+U", "program": "our DFT code", "energy_above_hull_meV_per_atom": 45, "magnetic_order_without_4f_moments": "ferrimagnetic"}, "notes_on_the_results": {"notes": ["The remaining notes are on the crystal's structure and ground state.", "The crystal's relaxation began in space group F-43m with 13 atoms in the primitive cell, and didn't keep that symmetry.", "The lowest calculated mixture of competing phases rests on the fitted energy of Fe, with which that metal's compounds are usually off by 0.1 eV for each of its atoms, and seldom by over 0.3. Alloys and other metal-rich compounds of Fe are left out in r²SCAN+U, and one of them might lower the mixture."]}, "run_times": {"this_property": ["Our DFT code, r²SCAN+U single point with Bader charges (26 atoms, 96 k-points, spin-polarised): 2.3 min on 16 vCPUs (AMD EPYC)."]}}